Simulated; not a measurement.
{"formula": "C30H22Co2N4O10", "space_group": "P-1", "property": "orbital make-up of the electronic states", "method": {"name": "r²SCAN+rVV10, with Löwdin's projections of the states", "program": "our DFT code", "known_error": "In our tests on 61 crystals, our DFT code and VASP agreed within 0.05 eV on a centre and 1 point on a share nine times in ten, but another choice of orbitals often changes a share by 10 to 60% of itself, and typically moves a centre by 0.1 eV, or by 0.3 for an early metal's d and 0.7 for a metal's p."}, "notes": ["Our DFT code projects the states on free atoms' orbitals, made orthogonal by Löwdin's method, and our own script averages over energy, so counts and shares are approximate.", "A shell's centre is the mean energy of the middle 80% of its filled states, over all its element's atoms, and its marks are the means around their 10% and 90% points. Its count includes its share of the bonds, so a formally empty shell has one too.", "Energies are from the valence-band top, and states are counted down to −12 eV. A shell may have gaps between its marks, so its centre is a mean and needn't be a level. Weight in a distant band can pull a mark far out, and the centre too.", "The shares of the highest filled and the lowest empty state are means over any states that are degenerate with them. Those within 0.3 eV can differ, since a flatter band nearby can outweigh that state.", "The rest of the states lies in shells that aren't named, such as most elements' outer s, or in no orbital, as between the atoms. Most metals' empty p shells aren't projected on, so their neighbours' counts and shares take in part of that weight.", "The remaining notes are on the crystal's structure and ground state.", "Without a U, the gap in r²SCAN+rVV10 of a compound with moments on an open d shell can be several times too narrow.", "r²SCAN+rVV10 can choose the wrong magnetic order, or give one to a crystal that really has none."], "caution": "Some of these results are doubtful; see the notes after them.", "structure": {"cell": {"a": 7.986, "b": 9.101, "c": 9.888, "alpha": 112.6, "beta": 101.67, "gamma": 104.07}, "sites": [["N", "2i", 0.0655, 0.3327, 0.2206], ["N", "2i", 0.3078, 0.6489, 0.1438], ["H", "2i", 0.0346, 0.5369, 0.3847], ["H", "2i", 0.1264, 0.1342, 0.0757], ["H", "2i", 0.1538, 0.7939, 0.4752], ["H", "2i", 0.2522, 0.5539, 0.6071], ["H", "2i", 0.3429, 0.1255, 0.2839], ["H", "2i", 0.3436, 0.8487, 0.8735], ["H", "2i", 0.2994, 0.8726, 0.2996], ["H", "2i", 0.3444, 0.4275, 0.0098], ["H", "2i", 0.4355, 0.5686, 0.7811], ["H", "2i", 0.4718, 0.8264, 0.0128], ["H", "2i", 0.4962, 0.1136, 0.4711], ["Co", "2i", 0.121, 0.6543, 0.9541], ["C", "2i", 0.0351, 0.1311, 0.6484], ["C", "2i", 0.0471, 0.2694, 0.7987], ["C", "2i", 0.0833, 0.8829, 0.4841], ["C", "2i", 0.1047, 0.447, 0.368], ["C", "2i", 0.1216, 0.0119, 0.632], ["C", "2i", 0.1529, 0.2207, 0.1959], ["C", "2i", 0.2269, 0.4542, 0.4929], ["C", "2i", 0.2641, 0.0208, 0.7635], ["C", "2i", 0.2758, 0.2178, 0.3151], ["C", "2i", 0.315, 0.3358, 0.4693], ["C", "2i", 0.3595, 0.7758, 0.2877], ["C", "2i", 0.3848, 0.5304, 0.1254], ["C", "2i", 0.4426, 0.3395, 0.6023], ["C", "2i", 0.4905, 0.4673, 0.7535], ["C", "2i", 0.4781, 0.7848, 0.4158], ["O", "2i", 0.0137, 0.773, 0.1084], ["O", "2i", 0.1001, 0.4193, 0.8145], ["O", "2i", 0.3127, 0.8929, 0.7351], ["O", "2i", 0.3282, 0.1552, 0.8897], ["O", "2i", 0.3435, 0.8042, 0.9524]], "relaxed_in": "r²SCAN+rVV10", "starting_structure": "a measured one from the Crystallography Open Database"}, "values": {"filled_shells": {"N 2p": {"electrons_per_atom": 3.4, "centre_eV": -5.18, "lower_mark_eV": -9.5, "upper_mark_eV": -2.3}, "H 1s": {"electrons_per_atom": 0.6, "centre_eV": -6.87, "lower_mark_eV": -10.3, "upper_mark_eV": -4.0}, "Co 3d": {"electrons_per_atom": 7.2, "centre_eV": -1.99, "lower_mark_eV": -5.1, "upper_mark_eV": -0.2}, "C 2p": {"electrons_per_atom": 2.5, "centre_eV": -5.74, "lower_mark_eV": -9.8, "upper_mark_eV": -2.1}, "O 2p": {"electrons_per_atom": 4.8, "centre_eV": -4.38, "lower_mark_eV": -8.5, "upper_mark_eV": -1.5}}, "shares_within_0.3_eV_of_the_valence_band_top_percent": {"Co 3d": 85, "O 2p": 7, "C 2p": 4, "N 2p": 2, "the rest": 2}, "shares_within_0.3_eV_of_the_conduction_band_bottom_percent": {"C 2p": 61, "N 2p": 23, "Co 3d": 10, "O 2p": 1, "the rest": 4}, "shares_of_the_highest_filled_state_percent": {"Co 3d": 86, "O 2p": 11, "C 2p": 1, "the rest": 1}, "shares_of_the_lowest_empty_state_percent": {"C 2p": 57, "N 2p": 22, "Co 3d": 15, "O 2p": 1, "the rest": 5}, "other_spins_edge_below_the_valence_band_top_eV": 0.29, "other_spins_edge_above_the_conduction_band_bottom_eV": 0.13, "top_and_bottom_have_opposite_spins": false}, "ground_state": {"method": "r²SCAN+rVV10", "program": "our DFT code", "energy_above_hull_meV_per_atom": 193, "magnetic_order": "ferromagnetic", "kind_of_order_is_decided_in_this_method": false}, "notes_on_the_results": {"notes": ["What a shell has below the lowest energy that is counted, as in the 2s bands of N, O and F, is left out, so its count can be short. That limit may run through a band here, so the marks and centres of H 1s may depend on it.", "The remaining notes are on the crystal's structure and ground state.", "Its volume ends 5% smaller than in the measured structure from which it began. The calculation leaves out thermal and zero-point expansion.", "The magnetic order is undecided, since the lowest states are too close to rank with confidence.", "The gap depends on the order: in r²SCAN+rVV10 and on the same k-points, another state, with opposed spins and no net moment, has a gap that is 0.06 eV wider."]}, "run_times": {"this_property": ["Our DFT code, r²SCAN+rVV10 single point with density of states (68 atoms, 48 k-points, 392-point k-mesh for the density of states, spin-polarised): 7.5 min on 16 vCPUs (AMD EPYC)."]}}